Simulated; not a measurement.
{"material": "amorphous Hf₀.₆Ti₀.₄O₁.₄₅N₀.₃₆ on GaN", "family": "amorphous insulators on GaN and silicon carbide", "design": {"channel": "GaN", "host": "Hf", "guest": "Ti", "share": 0.4, "nitrogen": 0.2}, "what": "band alignment of amorphous Hf₀.₆Ti₀.₄O₁.₄₅N₀.₃₆ on GaN(0001)", "method": "The line-up is the mean of 10 stacks in r²SCAN, and the insulator's edges are the median of 6 vibrating cells in dielectric-dependent PBE0. All were quenched with the learned potential PET-MAD. The channel's edges are HSE06's, with spin–orbit coupling. The code is our DFT code, but for the channel's lattice and spin–orbit shift and the permittivity, which are VASP's. The interfaces are abrupt, with no interlayer. A stack has a gap if r²SCAN gives it over 0.3 eV at its one k-point. The others are averaged in, and the barriers are unsound if they are the majority. The optical permittivity is from r²SCAN in VASP.", "check_against_measurements": {"summary": "Barriers for holes were compared with 18 photoemission values from three groups, mostly of simple oxides on GaN. A change of insulator within one group's values was 0.63 eV off, against 1.03 eV for predicting no change, but among the metal oxides alone it was hardly better than predicting no change. Barriers for electrons failed the same check (1.6 eV off, no better than no change), and oxynitrides, the interface's own dipole and the other properties are unchecked.", "properties": {"barrier for holes": {"bar": "missed, with an error in a change of 0.63 eV, where 0.5 was allowed and predicting no change gives 1.03", "least_change_taken_as_resolved": "0.65 eV"}}, "failed": {"barrier for electrons": "an error in a change of 1.63 eV, against a bar of 0.50 and 1.60 for predicting no change"}}, "known_limit": "Against 12 measured cases on GaN and SiC, ten of this method's conduction edges were within about 0.8 eV, as often high as low. MgO's was about 3 eV too low, and that of an oxide of Al and Ti 1.5 eV too high. So a change in the barrier for electrons between insulators was no better than predicting none.", "caveats": ["By our own rule, a cell is partly crystallised if its cations' strongest Bragg peak is over half a perfect crystal's. Glassy ones have 0.15 to 0.4 of it, and some lie between.", "The hybrid's gaps of these glasses can miss those of real films by about 2 eV either way. Silica's is 9.9 eV against a measured 8.9 (Afanas'ev and Stesmans, 2000), and MgO's barriers on GaN are 2.3 eV for holes and 0.1 for electrons, against a measured 1.2 and 2.8 (Supardan and colleagues, 2019)."], "against_photoemission": "This very pair wasn't compared. In the check's HfO₂ on GaN, the barrier for holes is 0.31 eV above the median of 2 series of measurements (whose values span 1.3 eV). Nitrogen moves the valence edge, and this design may miss by another amount.", "percent_of_stacks_with_a_gap": 100.0, "channel_gap_ev": 3.154, "values": {"electron_barrier_ev": 0.704, "hole_barrier_ev": 0.17, "insulator_gap_ev": 4.028, "density_g_cm3": 7.162, "optical_permittivity": 5.136}, "standard_errors_of_sampling": {"electron_barrier_ev": 0.056, "hole_barrier_ev": 0.08, "insulator_gap_ev": 0.07, "density_g_cm3": 0.048, "optical_permittivity": 0.038}, "partly_crystallised_but_counted_with_the_rest": {"stacks": "1 of 10", "cells_of_the_glass": "0 of 6"}, "definitions": "The barrier for holes is the channel's valence edge less the insulator's, and that for electrons is the insulator's conduction edge less the channel's. By our own rule, the glass's valence edge passes over one filled level for every 20 anions, which in oxides usually puts it 0.2 to 0.7 eV under the highest, and with nitrogen can put it further. Its conduction edge passes over up to as many empty levels that are spread over fewer than ten atoms.", "run_times": ["r²SCAN and HSE06 on the channel's crystal in our DFT code (4 atoms): 11 s on 16 vCPUs (Intel Xeon).", "melt, quench and vibrations of the glass with PET-MAD, 6 runs (104 atoms): 2,170 to 2,314 s each on 4 vCPUs (AMD EPYC).", "r²SCAN relaxation of the glass in our DFT code, 6 runs (104 atoms): 270 to 651 s each on 16 vCPUs (AMD EPYC, Intel Xeon).", "levels of the glass in our DFT code, once with HSE06 and twice with dielectric-dependent PBE0, 6 runs (104 atoms): 491 to 787 s each on 16 vCPUs (AMD EPYC).", "melt and quench of the insulator on the channel with PET-MAD, 10 runs (289 atoms): 822 to 1,958 s each on 16 vCPUs (AMD EPYC, Intel Xeon).", "r²SCAN relaxation of the stack in our DFT code, 10 runs (379 atoms): 500 to 854 s each on 16 vCPUs (AMD EPYC, Intel Xeon)."]}